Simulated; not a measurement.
{"formula": "LaCoIr", "space_group": "C2/m", "property": "magnetic ground state among collinear orders", "method": {"name": "r²SCAN", "program": "dft", "known_error": "On metals of V to Ni other than oxides and halides in our tests, it told rightly whether a magnet has a net moment or is an antiferromagnet in 82 of 96, made strong magnets' net moments 14% too large on average, and gave moments to 13 of 22 that have no magnetic order. Its competing phases and elements may have used any of our builds. Put on one zero, their energies agreed within 0.13 meV per atom in nine of ten, but about one magnetic run in fifty ended in another state."}, "notes": ["The moments are spins alone, and a site's is that within a sphere whose radius is about 0.4 of its atom's shortest bond.", "A label such as Ir1 counts that element's sites, in the structure's order.", "The values with spin–orbit coupling rest on a further run, with no atom moved and the spins started along c. All the others leave it out.", "r²SCAN puts the magnetic metals Cr, Fe and Co too low in energy beside many of their compounds, so one that has been made can seem unstable, most of all where that element is among its competing phases.", "Plain r²SCAN's moments in the antiferromagnetic metals that we tested were about right where the measured ones are large, but 1 to 2 μB too high where those are about 2 μB or less. Plain r²SCAN also gives moments, small or large, to many metals that have no magnetic order."], "caution": "Some of these results are doubtful; see the notes after them.", "structure": {"cell": {"a": 9.134, "b": 5.057, "c": 5.637, "beta": 123.44}, "sites": [["La", "4i", 0.3783, 0, 0.6369], ["Co", "4e", 0.25, 0.25, 0], ["Ir", "2a", 0, 0, 0], ["Ir", "2c", 0, 0, 0.5]], "relaxed_in": "r²SCAN", "starting_structure": "a calculated one from the Alexandria database"}, "values": {"magnetic_order": "antiferromagnetic", "kind_of_order_is_decided_in_this_method": true, "net_moment_μB_per_formula_unit": 0.0, "site_moments_μB": {"La": [0.09, -0.09], "Co": [1.74, -1.74], "Ir1": [0.34, -0.34]}, "with_spin_orbit": {"sizes_of_spin_moments_μB": {"Co": 1.74, "Ir": {"from": 0.0, "to": 0.33}}}, "without_it_on_the_same_k_points": {"sizes_of_spin_moments_μB": {"Co": 1.74, "Ir": {"from": 0.0, "to": 0.35}}}, "list_of_orders": [{"order": "parallel spins", "energy_meV_per_magnetic_atom": 0}, {"order": "the ground state's order (spins opposed in none of the Co–Co pairs at 2.57 Å, half at 4.67 Å and all at 7.47 Å)", "energy_meV_per_magnetic_atom": 9.9}, {"order": "spins opposed in none of the Co–Co pairs at 2.57 Å, half at 4.67 Å and none at 7.47 Å", "energy_meV_per_magnetic_atom": 16.0}, {"order": "spins opposed in half of the Co–Co pairs at 2.57 Å, half at 4.67 Å and all at 7.47 Å", "energy_meV_per_magnetic_atom": 62}, {"order": "spins opposed in all of the Co–Co pairs at 2.57 Å, all at 4.67 Å and none at 7.47 Å", "energy_meV_per_magnetic_atom": 128}]}, "ground_state": {"method": "r²SCAN", "program": "dft", "energy_above_hull_meV_per_atom": 109}, "notes_on_the_results": {"notes": ["By their coarse meshes of k-points, the list's energies can be several meV off.", "The crystal's relaxation began in space group Imma with 6 atoms in the primitive cell, and didn't keep that symmetry.", "Spins are parallel out to 4.57 Å, and opposed in all of the Co–Co pairs at 4.93 Å and in none at 5.06 Å. The spins form alternating (001) layers, 4.7 Å apart.", "This is the lowest state found from 11 collinear starts. The list's distances and energies, per Co, are from rougher runs with fewer k-points, on the structure relaxed from parallel spins. With the two compared states relaxed and with the full k-points, this state lies 38 meV per Co below parallel spins. The list leaves out further states, from +66 up.", "This order ends lower than in the list, after a relaxation that strains the crystal by up to 5.2% and shifts atoms by up to 0.05 Å."]}}